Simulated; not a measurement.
{"formula": "La5P4F", "space_group": "I4", "property": "relaxed structure and formation energy", "method": {"name": "r²SCAN+rVV10", "program": "dft"}, "notes": ["A learned potential took the relaxation's first steps, and DFT finished it. No distortion of lower symmetry was looked for, except any that an order of spins or orbitals brings, so the crystal may be unstable against one.", "The hull is built from a list of measured and predicted phases of these elements, in the same method. Most of those were relaxed by a learned potential and then loosely by DFT, which in a few left the potential's cell as it was.", "The states at the Fermi level are averaged over about 0.1 eV.", "A label such as La1 counts that element's sites, in the structure's order.", "The formation energy is relative to double hcp La, black P (measured enthalpies usually start from red P or else from white P, which lies higher) and F₂ molecules.", "Our list of phases has no other structure of this formula, so none was compared."], "structure": {"cell": {"a": 9.366, "c": 5.973}, "sites": [["La", "2a", 0, 0, 0], ["La", "8c", 0.1018, 0.3033, 0.4643], ["P", "8c", 0.0978, 0.2974, 0.965], ["F", "2a", 0, 0, 0.4175]], "relaxed_in": "r²SCAN+rVV10", "before_relaxation": {"source": "a calculated one from the Alexandria database", "space_group": "I4", "cell": {"a": 9.403, "c": 5.978}, "sites": [["La", "2a", 0, 0, 0], ["La", "8c", 0.1026, 0.3054, 0.4634], ["P", "8c", 0.0984, 0.2972, 0.9641], ["F", "2a", 0, 0, 0.4129]]}}, "values": {"formation_energy_eV_per_atom": -2.046, "energy_above_hull_meV_per_atom": 24, "cohesive_energy_eV_per_atom": 5.67, "band_gap_eV": 0.0, "states_at_fermi_level_per_eV_per_atom": 0.33, "unenhanced_sommerfeld_coefficient_mJ_per_K2_per_mol_of_atoms": 0.79, "density_g_per_cm3": 5.31, "volume_Å3_per_atom": 26.2, "magnetic_order": "none", "dimensions_of_bonding": 3, "is_polar": true, "nearest_neighbours_Å": {"La–F": 2.49, "La–P": 2.92}, "neighbours": {"La1": "2 F at 2.49 and 3.48 Å and 4 P at 2.94 Å [LaF₂P₄ octahedron, uneven bonds, angles 86 to 94°]", "La2": "5 P at 2.92 to 3.00 Å and 1 F at 3.01 Å [LaP₅F octahedron, uneven bonds, angles 83 to 94°]", "P": "6 La at 2.92 to 3.00 Å", "F": "6 La (1 at 2.49, 4 at 3.01 and 1 at 3.48 Å)"}, "lowest_mixture_of_other_formulas": [{"formula": "La6P5", "space_group": "C2/m", "share_of_atoms": 0.733, "formation_energy_eV_per_atom": -1.663, "structure_is_from": "Alexandria"}, {"formula": "LaF3", "space_group": "P6_3cm", "share_of_atoms": 0.133, "formation_energy_eV_per_atom": -4.559, "structure_is_from": "the Materials Project"}, {"formula": "LaP", "space_group": "Fm-3m", "share_of_atoms": 0.133, "formation_energy_eV_per_atom": -1.819, "structure_is_from": "the Materials Project"}], "energy_above_that_mixture_meV_per_atom": 24}, "notes_on_the_results": {"notes": ["Through its 4 P and 2 F, La1 shares edges with 12 La, and corners with 6 La (La–P/F–La 176 to 180°). Through its 5 P and 1 F, La2 shares edges with 12 La, and corners with 6 La (La–P/F–La 169 to 180°).", "No lower state came from starting with parallel spins."], "on_the_method": {"known_error": "On compounds with a large volume per atom in our tests, it missed measured formation enthalpies by 0.06 eV per atom and volumes by 1.7% on average. Its competing phases and elements may have used any of our builds. Put on one zero, their energies agreed within 0.13 meV per atom in nine of ten, but about one magnetic run in fifty ended in another state."}}, "run_times": {"relaxation_and_ground_state": ["The learned potential PET-MAD, first guess at the structure, which DFT may not use (10 atoms): 14 s on 4 vCPUs (AMD EPYC).", "r²SCAN+rVV10 single point, 2 runs (10 atoms): 14 s (160 k-points, light settings) and 22 s (32 k-points, spin-polarised) on 4 vCPUs (AMD EPYC).", "r²SCAN+rVV10 single point, 3 runs (10 atoms): from 8 s (160 k-points, spin-polarised, light settings) to 12 s (360 k-points) on 16 vCPUs (AMD EPYC), summing to 29 s.", "r²SCAN+rVV10 relaxation (10 atoms, 160 k-points, 5 steps): 14 s on 16 vCPUs (AMD EPYC).", "r²SCAN+rVV10 single point with band energies (10 atoms, 180 k-points, bands at 125 k-points): 23 s on 16 vCPUs (AMD EPYC).", "Together these used 21 vCPU-minutes."]}}